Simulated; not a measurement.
{"formula": "TlBe2NpCl8", "space_group": "R-3", "property": "electric field gradients and quadrupole couplings", "method": {"name": "r²SCAN+U (U = 1 eV on Np)", "program": "dft", "known_error": "In our tests on 74 crystals, none a known magnet or with a U, 83 quadrupole couplings lay typically 10% from the measured ones, but small ones can be far off, and in four salts with nearly degenerate d orbitals Fe's Mössbauer splittings were mostly 1.6 to 3 times too large."}, "notes": ["The gradients are for atoms at rest. Vzz is the tensor's principal value of largest size. A coupling is the size of eQVzz/h, for the isotope's tabulated quadrupole moment Q (Stone, IAEA, INDC(NDS)-0833, 2021). A site's number counts its element's sites in the structure's order.", "Spin–orbit coupling is left out, which can move the gradients at and beside Tl and Np. In our tests it moved some heavy elements' by next to nothing, and Bi's in Bi₂Se₃ by over half.", "We haven't compared a gradient at Tl with measurement, so the known error doesn't cover it.", "The gradients are those of the magnetic state, whose order, uneven filling of the orbitals or slight distortion can give a site a gradient or an asymmetry that the structure's symmetry forbids. Where it makes a site's atoms differ, the largest is given. An NQR line leaves out the hyperfine field of that order, which would split it.", "The remaining notes are on the crystal's structure and ground state.", "The ground state's moments on neptunium are the spins alone, without the orbital moments that spin–orbit coupling brings. The real moments on neptunium, and their order, may be quite different, or they may vanish.", "r²SCAN+U can choose the wrong magnetic order, or give one to a crystal that really has none."], "caution": "The crystal's structure or ground state is in some doubt; see the notes after the results.", "structure": {"cell": {"a": 6.186, "c": 27.739}, "sites": [["Tl", "3a", 0, 0, 0], ["Be", "6c", 0, 0, 0.2546], ["Np", "3b", 0, 0, 0.5], ["Cl", "6c", 0, 0, 0.3242], ["Cl", "18f", 0.0154, 0.3187, 0.7727]], "relaxed_in": "r²SCAN+U (U = 1 eV on Np)", "starting_structure": "a calculated one from the Alexandria database"}, "values": {"sites": {"Tl": {"Vzz_1e21_V_per_m2": 4.52, "asymmetry": 0.0}, "Be": {"Vzz_1e21_V_per_m2": -0.37, "asymmetry": 0.0, "isotope": "9Be", "quadrupole_coupling_size_MHz": 0.477, "highest_NQR_line_MHz": 0.238}, "Np": {"Vzz_1e21_V_per_m2": null}, "Cl1": {"Vzz_1e21_V_per_m2": 8.94, "asymmetry": 0.0, "Vzz_axis": "along c (towards a neighbouring Be)", "isotope": "35Cl", "quadrupole_coupling_size_MHz": 17.7, "highest_NQR_line_MHz": 8.83}, "Cl2": {"Vzz_1e21_V_per_m2": 8.81, "asymmetry": 0.49, "Vzz_axis": "at 16° to its shortest bond (to Be)", "isotope": "35Cl", "quadrupole_coupling_size_MHz": 17.4, "highest_NQR_line_MHz": 9.05}}}, "ground_state": {"method": "r²SCAN+U", "program": "dft", "energy_above_hull_meV_per_atom": 56, "magnetic_order": "ferromagnetic", "kind_of_order_is_decided_in_this_method": false}, "notes_on_the_results": {"notes": ["In 10²¹ V/m², Vzz comes out as −15.6 (asymmetry 0.00) at Np. That isn't given as a value, since the f shell may be partly filled, and this calculation can't be relied on for which of its orbitals are filled.", "By Löwdin's projections, Cl1's p orbital along the axis of Vzz holds 1.70 electrons, and the two across it 1.86 each on average; Cl2's p orbital along the axis of Vzz holds 1.67 electrons, and the two across it 1.85 each on average. These counts move charge from anions to cations, so they compare only between sites with like neighbours, and to about 0.03 electron. In our tests an imbalance of under 0.2 electron followed the gradient poorly.", "The remaining notes are on the crystal's structure and ground state.", "The magnetic order is undecided, since the lowest states are too close to rank with confidence.", "The electrons with a U may settle in several states, and this is the lowest that a search found in this cell."]}, "run_times": {"this_property": ["r²SCAN+U single point with electric field gradients (12 atoms, 196 k-points, spin-polarised): 35 s on 16 vCPUs (Intel Xeon).", "r²SCAN+U single point (12 atoms, 196 k-points, spin-polarised): 28 s on 16 vCPUs (Intel Xeon).", "Together these used 17 vCPU-minutes."]}}